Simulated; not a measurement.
{"property": "core-level binding energies and their shifts (XPS)", "surface": "amorphous InGaZnO₄ with 6.9 OH per nm²", "species": "HCOOH (formic acid), adsorbed whole. 1 of its O is bonded to 1 Ga of the surface. It donates 1 hydrogen bond and accepts 1 hydrogen bond.", "structure_from": "r²SCAN+rVV10 in our DFT code relaxed it, after a search with a learned potential. It's the lowest structure found in which the adsorbate stays whole, and its reactions, which may lead lower, weren't searched for. In that functional it lies at -1.24 eV from the clean slab and the free adsorbate.", "series": ["Core levels after adsorption of HCOOH on hydroxylated amorphous oxides, changing the oxide"], "slab": "The slab was cut from a glass that the learned potential PET-MAD-S 1.6 quenched from the melt, and that r²SCAN+rVV10 relaxed to zero stress. Its lower part is held, and carries three split water molecules. That potential placed the water, and annealed the slab, and r²SCAN+rVV10 then chose among several forms. Here its cell has 57 O, 12 Zn, 12 In, 12 Ga, 16 H and C in all, on 1.16 nm², which makes 0.86 of the added species per nm². This is one patch of 1.2 nm² of one glass, whose sites differ from each other and from other patches'. The clean face is metastable, as a rearranged form of a slab of 105 atoms lies about 0.4 eV lower in r²SCAN+rVV10.", "definition": "A binding energy is the energy that takes one electron out of that atom's core shell, with the other electrons relaxed and the nuclei held, as in the main line of an X-ray photoelectron spectrum (XPS). It counts from the clean face's vacuum level, with the substrate's own lines held where they are on the clean face, as spectra are aligned in practice. A measured spectrum counts from the sample's Fermi level, and so lies several eV lower, so it's the distances between the lines here, the substrate's included, that compare with one. A shift is this line less the other, so that a positive one is a higher binding energy. Its initial-state part is the change in the depth of the shell's Kohn–Sham level without a hole, and its final-state part is the rest, which is negative where the hole is better screened. Satellites, multiplets and vibrations are left out.", "method": "Plane-wave PAW DFT in VASP 6.6.1, in r²SCAN, HSE06 and PBEsol, all on that one structure, with a cutoff of 450 eV, real-space projectors, Gaussian smearing of 0.05 eV, the Γ point, and the Coulomb kernel cut off across the vacuum. The PAW files are O, Zn, In_d, Ga_d, H and C. Each energy is the difference of two self-consistent total energies, with and without the hole (ΔSCF). The hole is spherical and has no spin, and the rest of the core is frozen. The runs have no spin. The electron leaves the slab. Our own classical correction turns the thin slab, with a hole in every cell, into a thick solid with one hole. It treats the hole as a charge in a layered dielectric (after Komsa and Pasquarello, Phys. Rev. Lett. 110, 095505, 2013), whose permittivity is the slab's own answer to a field in r²SCAN. With a hole the bands' fillings are held, with few or no empty bands, so VASP's warnings of too few bands and of their order are expected. The energy is minimised until a step gains under 3 meV, or for at most 16 steps (twice, if those still gain over 30), in PBEsol from the ground state's orbitals, and then in each other functional from the last one's. That aims at the state which grows out of the ground state, though where the hole pulls an empty level down, electrons can drift into it. Charges are Bader's, from critic2, and count the hole's own. They're only a rough guide to a shift, since a hole makes its atom's basin swell, and the border between two atoms of one element moves easily. So a species' gain of Bader electrons overstates what the hole draws from the slab, most of all where its atom is bonded to the surface. A bond here is a distance within about 0.4 Å of the sum of two covalent radii.", "scale": "The calculation gives only differences, so each functional is made to match one measured line of each element, which no shift depends on: O 1s at 539.9 eV in H2O gas (as given by Ozaki et al., 2016); C 1s at 290.84 eV in CH4 gas (as given by Wang and Chong, 2025); Ga 2p3/2 at 1116.4 eV from the Fermi level in gallium (as given by the X-Ray Data Booklet), with HSE06 made to match r²SCAN on GaMe3 gas instead; In 3d5/2 at 443.9 eV from the Fermi level in indium (as given by the X-Ray Data Booklet), with HSE06 made to match r²SCAN on InMe3 gas instead; Zn 2p3/2 at 1021.8 eV from the Fermi level in zinc (as given by the X-Ray Data Booklet), with HSE06 made to match r²SCAN on ZnMe2 gas instead. ", "known_errors": "Our lab check was on OH, water and small molecules on oxides, half of them on TiO₂. r²SCAN missed 14 measured shifts between two lines of one element in one sample by 0.30 eV on average, or 11% of their mean size (HSE06 by 0.31 eV and PBEsol by 0.29 eV), and by 1.1 at most, and had the right sign in 14 of the 14 of 0.2 eV or more. It missed 4 distances between lines of unlike elements by 0.34 eV on average, or 0.16% (HSE06 by 0.26 eV and PBEsol by 0.53 eV), and by 0.5 at most. That met our own marks. It had no case like this one, with such a species on this sort of substrate, so these values' errors may be larger. The scale of Ga, In and Zn is set in a metallic crystal, and carries over to other materials less well. On such scales r²SCAN's binding energies of gases were off from measurements by -0.1 to +0.1 eV for Sn, -1.2 to -0.3 eV for Ti, -1.1 to -0.3 eV for Cr, +0.3 to +0.4 eV for Fe and +0.2 to +0.9 eV for Co (at most 0.3%), and no other element was tested. A distance between such a line and another element's has that error too, and shifts between like compounds should be surer. On the molecules by which we chose the PAW files, r²SCAN's shifts differed on average from those of all-electron PySCF, whose whole core relaxes, by 0.03 eV for O (2%; 8 molecules; 0.05 eV in the final-state part alone), 0.05 eV for C (1%; 10 molecules; 0.03 eV in the final-state part alone), 0.04 eV for Ga (2%; 4 molecules; 0.29 eV in the final-state part alone), 0.04 eV for In (2%; 3 molecules; 0.08 eV in the final-state part alone) and 0.14 eV for Zn (6%; 3 molecules; 0.29 eV in the final-state part alone). In tests on a few insulators and semiconductors, a line moved by 0.03 eV on average and 0.16 at most with the holes twice as far apart, at the same coverage (21 holes, in PBEsol); by 0.03 eV on average and 0.10 at most with a thicker slab (9 holes, in PBEsol); by 0.01 eV on average and 0.08 at most with a finer k-mesh (15 holes, in PBEsol); by 0.03 eV on average and 0.13 at most with a cutoff of 600 eV and exact projectors (9 holes, in r²SCAN). Between our thin slabs of one compound, the distance of the substrate's own lines from each other varies by up to about 0.4 eV (0.7 in SrTiO₃). No shift of a surface species from a free molecule was checked against measurements, and such a one also has the error of the face's vacuum level. The lines are for this coverage, and include the field of the species in the other cells. In three PBEsol tests outside metals, a quarter of the coverage moved a line by 0.14 to 0.37 eV, or 14 to 27% of the species' change to the vacuum level. A line also depends on its structure: bonds 0.02 Å shorter moved one molecule's Hf 4f by 0.22 eV.", "substrate": {"about": "Its own lines are of a hole on one atom near the clean slab's middle, which is only 5 Å under its outermost atoms, moved by their initial-state shifts to the mean of that element's atoms there.", "binding_energy_eV": {"In 3d5/2": {"r²SCAN": 448.97, "HSE06": 449.05, "PBEsol": 448.82}, "Ga 2p3/2": {"r²SCAN": 1121.72, "HSE06": 1121.84, "PBEsol": 1121.49}, "Zn 2p3/2": {"r²SCAN": 1025.85, "HSE06": 1025.97, "PBEsol": 1025.75}, "O 1s": {"r²SCAN": 534.55, "HSE06": 534.54, "PBEsol": 534.64}}, "standard_deviation_of_those_atoms'_levels_in_r²SCAN_eV": {"In": 0.35, "Ga": 0.36, "Zn": 0.21, "O": 0.43}, "electronic_permittivity_in_the_slab's_middle_in_r²SCAN": 4.0, "change_of_the_vacuum_level_from_the_clean_face's_in_r²SCAN_eV": -0.35}, "lines": [{"line": "O 1s", "atom": "O1", "which_is": "O in HCOOH, bonded to C, and to Ga of the surface", "atoms_like_it_with_itself": 1, "bond_lengths_ang": {"C": [1.24], "surface Ga": [2.19]}, "height_over_the_clean_face's_outermost_heavy_atom_ang": -0.2, "binding_energy_eV": {"r²SCAN": 537.34, "HSE06": 537.39, "PBEsol": 537.25}, "shifts": [{"from": "the substrate's own line", "eV": {"r²SCAN": 2.79, "HSE06": 2.85, "PBEsol": 2.6}, "initial-state_part_in_r²SCAN_eV": 1.29, "final-state_part_in_r²SCAN_eV": 1.5}, {"from": "free HCOOH's O bonded to C", "eV": {"r²SCAN": -1.54, "HSE06": -1.49, "PBEsol": -1.71}, "initial-state_part_in_r²SCAN_eV": 0.34, "final-state_part_in_r²SCAN_eV": -1.88}], "in_r²SCAN": {"bader_charge_without_and_with_the_hole_e": [-1.26, -0.72], "species'_gain_of_bader_electrons_with_the_hole": 0.23, "correction_for_the_hole's_images_already_included_eV": 2.77}}, {"line": "C 1s", "atom": "C2", "which_is": "C in HCOOH, bonded to H and 2 O", "atoms_like_it_with_itself": 1, "bond_lengths_ang": {"H": [1.1], "O": [1.24, 1.28]}, "height_over_the_clean_face's_outermost_heavy_atom_ang": 0.1, "rerun": "So r²SCAN and HSE06 were run again from r²SCAN's own ground state, which stops sooner, with less of that transfer, and those are the values here. Where a transfer is real, the first value may be the better one. PBEsol's correction for the images takes the new dipole too. At first r²SCAN gave 293.80 eV.", "doubt": "Its energy was slow to settle, probably as electrons drifted into a level that the hole pulls down. So every functional's value may include some or all of that transfer, and a measured line may be split, or lie higher. ", "binding_energy_eV": {"r²SCAN": 294.05, "HSE06": 294.43, "PBEsol": 293.69}, "shifts": [{"from": "free HCOOH's C bonded to H and 2 O", "eV": {"r²SCAN": -1.68, "HSE06": -1.48, "PBEsol": -1.9}, "initial-state_part_in_r²SCAN_eV": 0.44, "final-state_part_in_r²SCAN_eV": -2.12}], "in_r²SCAN": {"bader_charge_without_and_with_the_hole_e": [1.68, 0.49], "species'_gain_of_bader_electrons_with_the_hole": 0.41, "correction_for_the_hole's_images_already_included_eV": 2.73}}, {"line": "O 1s", "atom": "O3", "which_is": "O in HCOOH, bonded to H and C", "atoms_like_it_with_itself": 1, "bond_lengths_ang": {"H": [1.12], "C": [1.28]}, "hydrogen_bonds": ["accepted from O, 2.27 Å from the H", "donated to O, 1.30 Å from the H"], "height_over_the_clean_face's_outermost_heavy_atom_ang": 0.3, "binding_energy_eV": {"r²SCAN": 538.25, "HSE06": 538.32, "PBEsol": 538.15}, "shifts": [{"from": "the substrate's own line", "eV": {"r²SCAN": 3.7, "HSE06": 3.78, "PBEsol": 3.5}, "initial-state_part_in_r²SCAN_eV": 2.07, "final-state_part_in_r²SCAN_eV": 1.63}, {"from": "free HCOOH's O bonded to H and C", "eV": {"r²SCAN": -2.51, "HSE06": -2.43, "PBEsol": -2.62}, "initial-state_part_in_r²SCAN_eV": -0.49, "final-state_part_in_r²SCAN_eV": -2.02}], "in_r²SCAN": {"bader_charge_without_and_with_the_hole_e": [-1.24, -0.71], "species'_gain_of_bader_electrons_with_the_hole": 0.24, "correction_for_the_hole's_images_already_included_eV": 2.82}}, {"line": "Ga 2p3/2", "atom": "Ga4", "which_is": "surface Ga bonded to 4 O, and to O of the species", "atoms_like_it_with_itself": 1, "bond_lengths_ang": {"O": [1.85, 1.89, 1.89, 1.94], "species O": [2.19]}, "height_over_the_clean_face's_outermost_heavy_atom_ang": -2.4, "binding_energy_eV": {"r²SCAN": 1122.36, "HSE06": 1122.51, "PBEsol": 1122.12}, "shifts": [{"from": "the substrate's own line", "eV": {"r²SCAN": 0.64, "HSE06": 0.67, "PBEsol": 0.63}, "initial-state_part_in_r²SCAN_eV": 0.4, "final-state_part_in_r²SCAN_eV": 0.24}], "in_r²SCAN": {"bader_charge_without_and_with_the_hole_e": [1.94, 2.32], "correction_for_the_hole's_images_already_included_eV": 2.53}}], "agreement_of_the_functionals": {"shifts_whose_sign_they_agree_on": 6, "shifts_whose_sign_they_disagree_on": 0, "their_mean_span": "0.23 eV, or 11% of the shifts' mean size"}, "clean_face's_top_atoms'_binding_energies_in_r²SCAN_eV": ["O bonded to H, Ga and In, 2.7 Å deep: 535.99", "O bonded to H, Ga and In, 0.3 Å deep: 537.20", "Ga bonded to 4 O, 2.0 Å deep: 1121.90", "Ga bonded to 4 O, 2.5 Å deep: 1122.23", "O bonded to H and Ga, 0.0 Å deep: 536.09", "O bonded to H and Ga, 0.4 Å deep: 536.46", "O bonded to H and 2 Zn, 1.8 Å deep: 536.45", "O bonded to H, In and Zn, 0.5 Å deep: 535.83", "Ga bonded to 5 O, 1.8 Å deep: 1122.26"], "structure": {"about": "In Å, with z along the outward normal. The atoms with lines are numbered, and the rest of the species and the slab's nearest atoms follow.", "cell_ang": [[10.829, 0.0, 0.0], [0.318, 10.751, 0.0], [0.0, 0.0, 23.0]], "atoms": ["O1 0.00 0.00 0.00", "C2 -1.18 -0.19 0.32", "O3 -2.03 0.74 0.58", "Ga4 0.47 -0.14 -2.14", "H -1.54 1.74 0.42", "H -1.59 -1.21 0.41", "O -0.89 2.84 0.17", "O 1.21 1.55 -1.96", "O 1.87 -1.37 -1.82", "O -1.37 -0.51 -2.32", "O 0.92 -0.24 -4.02", "H -1.36 3.70 0.19", "H -4.05 0.19 -0.29", "Ga 0.57 2.92 -0.92", "O -4.34 -0.37 -1.03", "Ga 0.72 1.44 -4.81", "In 2.79 -1.30 -3.85", "In -1.37 -2.18 -3.71", "Zn 1.32 -3.16 -1.54", "O -0.78 2.23 -4.08", "H 3.19 0.79 0.66", "Ga 3.10 1.88 -1.59", "O -0.52 -3.38 -2.17", "H -1.87 6.19 0.39", "Ga -3.25 -0.26 -2.55", "O 3.89 0.60 -2.78"]}, "run_times": ["the ground state of a slab in VASP, in PBEsol and then r²SCAN and then HSE06, with its answer to a field (110 atoms): 1,342 s on 16 vCPUs (AMD EPYC).", "a core hole of a slab in VASP, in PBEsol and then r²SCAN and then HSE06, 4 runs (110 atoms): 1,011 to 1,534 s each on 16 vCPUs (AMD EPYC, Intel Xeon).", "a core hole of a slab in VASP, in r²SCAN and then HSE06 (110 atoms): 1,684 s on 16 vCPUs (AMD EPYC)."]}